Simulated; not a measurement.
{"material": "amorphous W₅₈B₂₇Ta₁₅", "nominal_atomic_percent": {"B": 27.0, "Ta": 15.0, "W": 58.0}, "how_its_cells_were_made": "The learned potential PET-MAD-S 1.6 cooled 6 melts of about 100 atoms (starting temperature 4500 K) at 120 K/ps, with its pressure corrected to DFT's, to 45% of their starting temperature, and then to 300 K in a few ps. VASP, in r²SCAN at one k-point, without spin, then relaxed each glass's atoms and volume at 0 K. So fast a quench leaves more disorder than a real glass has, and the composition may really crystallise or unmix.", "cell": "Number 3 of 6. One cell's values scatter about the glass's.", "atoms_in_the_cell": {"B": 27, "Ta": 15, "W": 58}, "structure": {"method": "A learned potential's quench, relaxed in r²SCAN by VASP.", "cubic_cell_side_angstrom": 11.151, "positions_angstrom": {"B": [[4.46, 8.74, 2.82], [3.33, 0.3, 3.71], [9.05, 3.01, 7.04], [5.85, 6.3, 10.25], [1.54, 4.94, 10.91], [6.84, 10.21, 0.63], [7.91, 2.7, 5.74], [7.58, 5.82, 5.94], [6.51, 0.31, 3.15], [9.3, 2.06, 1.44], [0.02, 6.66, 8.31], [0.3, 8.1, 9.37], [2.86, 8.0, 7.23], [3.99, 0.95, 5.24], [10.96, 7.61, 1.71], [0.61, 0.64, 4.19], [3.28, 9.02, 10.3], [3.54, 0.95, 9.4], [6.72, 10.38, 6.29], [0.21, 9.18, 2.45], [1.4, 0.72, 9.29], [0.08, 5.42, 4.96], [2.4, 4.01, 6.61], [6.6, 1.49, 10.07], [0.78, 10.49, 1.45], [6.26, 3.35, 1.9], [4.44, 4.6, 4.25]], "Ta": [[10.99, 1.12, 0.15], [9.75, 1.33, 5.45], [10.87, 2.81, 3.15], [9.17, 7.98, 8.88], [8.21, 5.49, 10.2], [4.43, 2.09, 0.39], [4.34, 7.75, 0.71], [2.49, 10.37, 5.63], [9.28, 10.18, 7.14], [4.64, 7.83, 8.99], [2.0, 6.42, 1.65], [7.57, 1.15, 7.79], [10.89, 6.39, 10.77], [6.18, 3.86, 10.59], [4.79, 2.04, 3.25]], "W": [[9.81, 9.41, 0.61], [8.06, 10.48, 4.43], [10.73, 3.78, 0.11], [9.89, 6.88, 6.2], [6.89, 6.58, 8.03], [10.97, 9.81, 4.87], [0.61, 0.37, 7.03], [8.02, 2.03, 3.4], [7.07, 1.28, 1.05], [2.07, 2.11, 4.87], [1.65, 6.13, 6.56], [10.57, 5.6, 2.76], [4.73, 0.14, 7.25], [5.01, 5.95, 6.07], [9.2, 4.33, 5.05], [10.12, 0.14, 2.67], [9.75, 4.83, 8.16], [9.39, 8.45, 3.32], [6.81, 9.43, 8.27], [4.38, 4.62, 2.06], [6.58, 4.18, 4.32], [6.97, 8.26, 10.78], [6.74, 8.83, 2.45], [7.48, 8.15, 5.76], [6.42, 5.9, 1.31], [2.2, 6.98, 9.45], [3.76, 5.08, 10.7], [2.41, 9.59, 2.82], [5.18, 2.34, 8.6], [0.74, 7.43, 4.07], [1.99, 1.12, 2.22], [4.05, 4.74, 8.11], [0.62, 8.58, 7.19], [2.08, 2.67, 10.35], [1.94, 3.7, 1.77], [5.11, 10.19, 4.42], [2.42, 2.06, 7.72], [3.16, 7.81, 4.85], [4.93, 8.66, 6.53], [2.68, 10.03, 8.44], [6.3, 1.33, 5.4], [5.19, 6.77, 3.54], [6.94, 4.03, 7.22], [8.45, 4.17, 1.82], [10.47, 1.93, 8.57], [1.3, 8.69, 0.18], [4.79, 10.77, 1.76], [7.86, 6.37, 3.76], [2.23, 4.77, 4.26], [8.59, 2.64, 10.27], [8.76, 7.03, 1.22], [0.2, 3.49, 6.32], [5.28, 10.71, 10.15], [4.38, 3.16, 5.92], [1.24, 4.51, 8.67], [10.99, 10.26, 9.39], [2.53, 10.97, 11.12], [8.33, 10.9, 10.01]]}}, "density": {"method": "The volume that VASP's r²SCAN gave after the learned potential's quench.", "known_error": "Against 31 measured amorphous metals it was 3% high on average, and its root-mean-square error in a change was 9%.", "g_per_cm3": 16.4}, "resistivity": {"method": "Calculated by the Kubo–Greenwood formula, in r²SCAN without spin, by our plane-wave PAW DFT code, at 500 eV on a shifted 3×3×3 mesh. The formula's delta function is broadened to a half-width of 0.1 eV at 1/e of its height. The conductivity is averaged over the axes. The structure is VASP's relaxed one, with no thermal motion, so the temperature enters only by the Fermi function. Spin–orbit coupling, localisation beyond the cell, and a real sample's impurities, voids and surfaces are left out.", "known_error": "It narrowly missed our bar on 93 measured amorphous metals with under 40% of Mn, Fe and Co. It was about 10% low on average, and the root-mean-square error of the logarithm was 26% (32% among films), against 53% for one constant. By a split made afterwards, the 71 that are based on transition metals give 21% against 28%, with 83% of clearly different pairs in the right order, where our bar is 85%. All ten that measure over 300 µΩ cm came out at 0.4 to 0.7 of that. Only one of the 93 held nitrogen, and none was a boride or phosphide of an early transition metal.", "cautions": ["Some of these results are doubtful; see the notes after them."], "at_300_k_microohm_cm": 177.0, "at_other_broadenings_microohm_cm": {"0.05 eV": 182.0, "0.2 eV": 170.0, "0.4 eV": 158.0}, "notes_on_the_results": {"cautions": ["In this cell, the program found no broadening at which the conductivity is level at 300 K.", "Among the checked alloys that were calculated at 100 to 200 µΩ cm, one constant did as well as this method (22%), so a small difference from another such alloy may not be real."]}}, "density_of_states": {"method": "Our sums over the same levels, in r²SCAN without spin, by our plane-wave PAW DFT code, each broadened by exp(−x²/s²) with s = 0.15 eV, and counting both spins.", "known_error": "It wasn't checked against measurements. A measured Sommerfeld coefficient is larger than the bare one, by the electrons' coupling to vibrations and spins.", "at_the_fermi_level_per_ev_and_atom": 0.45}, "run_times": ["r²SCAN ground state and Kubo–Greenwood sums in our DFT code (100 atoms): 174 s on 16 vCPUs (AMD EPYC)."]}